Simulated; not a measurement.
{"series": "A molecule parts over two of the surface's atoms (the etchant: HF; the surface: fluorinated α-Al₂O₃(0001), with 5.1 terminal F and 5.1 bridging F per nm²; the site: 1; the cation's halogens: F₂; the atoms to which its halves are drawn: Al and O)", "what_changes": "the proton's relay", "about": "These values are gathered from the members' own records, and the series may have further members that aren't given here. A pair of members is compared in the methods that have both. The methods disagree on it if two put it in opposite orders, each by more than any stated margin, and it's otherwise too close to tell if one is within that margin. Signs are counted likewise. A percentage is null where the mean size is within the margin. Agreement between methods doesn't show that they're right.", "quantities": [{"quantity": "the adsorption energy, in eV", "methods_and_checks": ["Plane-wave PAW DFT on slabs in VASP 6.6.1, with no zero-point terms. A learned potential proposed the structures, r²SCAN+rVV10 converged them, and any other method is a single point on those. This sort of step hasn't been checked against measurements. Where 17 saddles from the same search were set against experiments, mostly for small molecules on silicon and metals, r²SCAN+rVV10's energy from the gas was off by 0.38 eV on average (70% of their mean size), and too low in 16. These checks, and any counts of repeated searches, are from calculations in our DFT code, another code. The quickest 26 of 28 steps that were searched afresh in both codes had the same sort of outcome, though in one a search found only a part of the path. Their r²SCAN+rVV10 barriers and other energies differed by a mean 0.018 eV (under 2%), and by at most 0.05 eV but for two reaction energies (0.13 and 0.28 eV), whose searches probably found different products. The other 2 weren't compared. RPBE has no dispersion term, so can put a state that dispersion binds, as it does a large adsorbed molecule, far too high. The methods' agreement is therefore also counted without it."], "members": [{"member": "HF", "note": "Its own record lists a doubt. Its path starts with one bond already parted, for which no saddle was located. Its path starts after some of the surface's atoms have changed their bonds, whose barrier wasn't calculated. On its path the gas has already split at other atoms by the path's start, at -1.28 eV in r²SCAN+rVV10, and the way on to the named cation is uphill.", "r²SCAN+rVV10": -1.64, "HSE06-D3(BJ)": -1.4, "rev-vdW-DF2": -1.41, "RPBE": -0.69}, {"member": "none", "note": "Its own record lists a doubt.", "r²SCAN+rVV10": -0.92, "HSE06-D3(BJ)": -0.74, "rev-vdW-DF2": -0.74, "RPBE": -0.25}], "agreement": {"margin": 0.03, "all methods but RPBE": {"on_each_member's_sign": {"agree": 2, "disagree": 0}, "on_each_pair's_order": {"agree": 1, "disagree": 0}}, "all methods": {"on_each_member's_sign": {"agree": 2, "disagree": 0}, "on_each_pair's_order": {"agree": 1, "disagree": 0}}, "HSE06-D3(BJ) against r²SCAN+rVV10": {"on_each_member's_sign": {"agree": 2, "disagree": 0}, "on_each_pair's_order": {"agree": 1, "disagree": 0}, "mean_difference": 0.21, "mean_absolute_difference_as_percent_of_the_mean_size": 16.4, "mean_absolute_difference_in_changes_between_members_as_percent_of_their_mean_size": 8.3}, "rev-vdW-DF2 against r²SCAN+rVV10": {"on_each_member's_sign": {"agree": 2, "disagree": 0}, "on_each_pair's_order": {"agree": 1, "disagree": 0}, "mean_difference": 0.205, "mean_absolute_difference_as_percent_of_the_mean_size": 16.0, "mean_absolute_difference_in_changes_between_members_as_percent_of_their_mean_size": 6.9}, "RPBE against r²SCAN+rVV10": {"on_each_member's_sign": {"agree": 2, "disagree": 0}, "on_each_pair's_order": {"agree": 1, "disagree": 0}, "mean_difference": 0.81, "mean_absolute_difference_as_percent_of_the_mean_size": 63.3, "mean_absolute_difference_in_changes_between_members_as_percent_of_their_mean_size": 38.9}}}, {"quantity": "the reaction energy, in eV", "methods_and_checks": ["Plane-wave PAW DFT on slabs in VASP 6.6.1, with no zero-point terms. A learned potential proposed the structures, r²SCAN+rVV10 converged them, and any other method is a single point on those. This sort of step hasn't been checked against measurements. Where 17 saddles from the same search were set against experiments, mostly for small molecules on silicon and metals, r²SCAN+rVV10's energy from the gas was off by 0.38 eV on average (70% of their mean size), and too low in 16. These checks, and any counts of repeated searches, are from calculations in our DFT code, another code. The quickest 26 of 28 steps that were searched afresh in both codes had the same sort of outcome, though in one a search found only a part of the path. Their r²SCAN+rVV10 barriers and other energies differed by a mean 0.018 eV (under 2%), and by at most 0.05 eV but for two reaction energies (0.13 and 0.28 eV), whose searches probably found different products. The other 2 weren't compared. RPBE has no dispersion term, so can put a state that dispersion binds, as it does a large adsorbed molecule, far too high. The methods' agreement is therefore also counted without it. A relay comes back unchanged, so it can't change this energy. Any differences here only show which forms of the surface and the product each case's search found."], "members": [{"member": "HF", "note": "Its own record lists a doubt. Its path starts after some of the surface's atoms have changed their bonds, whose barrier wasn't calculated. On its path the gas has already split at other atoms by the path's start, at -1.28 eV in r²SCAN+rVV10, and the way on to the named cation is uphill. It's to the lowest product found, which is at another bond or site than the path.", "r²SCAN+rVV10": -0.79, "HSE06-D3(BJ)": -0.66, "rev-vdW-DF2": -0.64, "RPBE": -0.28}, {"member": "H₂O", "note": "Its own record lists a doubt. It's to the lowest product found, which is at another bond or site than the path.", "r²SCAN+rVV10": -0.8, "HSE06-D3(BJ)": -0.66, "rev-vdW-DF2": -0.64, "RPBE": -0.28}, {"member": "none", "note": "Its own record lists a doubt. It's to the lowest product found, which is at another bond or site than the path. The lowest product also has O121–Al141 parted, which its energy includes.", "r²SCAN+rVV10": -0.79, "HSE06-D3(BJ)": -0.66, "rev-vdW-DF2": -0.64, "RPBE": -0.28}], "agreement": {"margin": 0.03, "all methods but RPBE": {"on_each_member's_sign": {"agree": 3, "disagree": 0}, "on_each_pair's_order": {"agree": 0, "disagree": 0, "too_close_to_tell": 3}}, "all methods": {"on_each_member's_sign": {"agree": 3, "disagree": 0}, "on_each_pair's_order": {"agree": 0, "disagree": 0, "too_close_to_tell": 3}}, "HSE06-D3(BJ) against r²SCAN+rVV10": {"on_each_member's_sign": {"agree": 3, "disagree": 0}, "on_each_pair's_order": {"agree": 0, "disagree": 0, "too_close_to_tell": 3}, "mean_difference": 0.133, "mean_absolute_difference_as_percent_of_the_mean_size": 16.8, "mean_absolute_difference_in_changes_between_members_as_percent_of_their_mean_size": null}, "rev-vdW-DF2 against r²SCAN+rVV10": {"on_each_member's_sign": {"agree": 3, "disagree": 0}, "on_each_pair's_order": {"agree": 0, "disagree": 0, "too_close_to_tell": 3}, "mean_difference": 0.153, "mean_absolute_difference_as_percent_of_the_mean_size": 19.3, "mean_absolute_difference_in_changes_between_members_as_percent_of_their_mean_size": null}, "RPBE against r²SCAN+rVV10": {"on_each_member's_sign": {"agree": 3, "disagree": 0}, "on_each_pair's_order": {"agree": 0, "disagree": 0, "too_close_to_tell": 3}, "mean_difference": 0.513, "mean_absolute_difference_as_percent_of_the_mean_size": 64.7, "mean_absolute_difference_in_changes_between_members_as_percent_of_their_mean_size": null}}}]}